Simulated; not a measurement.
{"property": "local vibrational modes of a defect", "host": "β-Ga₂O₃", "formula": "Ga2O3", "defect": "Fe on a site of Ga paired with Si on a site of Ga", "symbol": "Fe_Ga–Si_Ga", "charge": "0", "space_group_of_the_host": "C2/m", "series": ["Local modes of Si on a site of Ga paired with another defect, in β-Ga₂O₃", "Local modes of Fe_Ga–Si_Ga in β-Ga₂O₃, by charge", "Local modes of Fe_Ga–Si_Ga(0) across hosts"], "method": "Every value is calculated by DFT, and not measured, in the plane-wave PAW program VASP 6.6.1, and is in the meta-GGA r²SCAN unless it's under another method's name. The cell has 80 sites, on the lattice of r²SCAN in our DFT code, with one mean-value k-point, a cutoff of 500 eV and the PAW files Fe_pv, Ga_d_GW, O_GW_new and Si. Each run began with a rough one in PBEsol. The form and spin that it starts from were the lowest at this charge in HSE06, in a search of many sites, shapes and spins in our DFT code, on an earlier build, in which this charge is stable for some Fermi levels. That leaves out states whose carrier spreads into the host's bands. Such a search misses a lower form in about 4% of cases. r²SCAN relaxed that start, and moved the light atom (Si#1) by ±0.02 Å along three axes. The other force constants began as the perfect supercell's in r²SCAN, with guessed springs for new bonds. Those that a local mode needs were then calculated, by further moves along it, until at least 95% of it lay along calculated moves. That analysis is by our own code. To compare methods, the screened hybrid HSE06 and the GGAs PBEsol and RPBE were each set to relax the defect in that cell, and to move it there along the highest of those modes, up to three (only the highest of a degenerate set), allowing for a small change in their shape. All keep that one lattice. Each method's own would change its values. There is no dispersion term, spin–orbit coupling, temperature or zero-point expansion of the lattice.", "lab_check": "For modes of heavier atoms, r²SCAN passed a check against 45 measured lines in semiconductors, with none in an oxide. It found no mode for one. Its harmonic values of the rest were 2.0% off on average and 9% at worst, and its changes between defects in one host were 8% off, with the right sign in 269 of the 270 that were over 3%. HSE06 was about 2% off, and PBEsol and RPBE 3 to 4% too low. Over both H and heavier atoms, 45 isotope shifts were 4.6% off. Most of the measured lines were read in abstracts, reviews and tables, and no mode in a gap of the host's bands was among them.", "known_error": "In 95 defects in oxides, nitrides and other crystals with wide gaps, a cell of about twice this size changed local modes by 0.5% on average and 2.6% at most, but for one that relaxed otherwise. A 2×2×2 k-mesh changed those of about 120 defects by 0.2% on average and 3% at most. Harder PAW files at 950 eV changed 115 defects' modes by 0.5% on average and 7% at most. Moving every atom changed three defects' by at most 0.2%. A mode near a band's edge can count as local in one cell and not in another, and one can be missed if it's weakly localised, above all in a gap, or if it lies mostly on a displaced neighbour. Under 1,000 cm⁻¹ HSE06's values, which come from its forces, are now and then rough. ", "definitions": "A local mode here lies outside the perfect crystal's phonon bands (over 1% above their top, or in a gap and 2.5% clear of them), and has at least 30% of its kinetic energy on the light atoms and their neighbours. The defect's other atoms may have modes of their own, which are given apart, and only where they were calculated and lie over 2% above the bands. The point group is that of the atoms within about 3 Å of the defect, to 0.05 Å. Modes that it makes degenerate are given as one, at their mean, since the cell's shape and its k-points can split them, and can lower the point group too. Wavenumbers are harmonic unless they're called anharmonic, and are for each element's commonest isotope. Whether a mode shows in infrared absorption or Raman scattering isn't calculated. A light atom's force constants and own wavenumbers are with every other atom held, along its three principal axes, and aren't lines of a spectrum. Its quartiles are those of the wavenumbers among which its kinetic energy along that axis is shared once all atoms move. Inside the host's bands these are rough, since they rest mostly on the perfect crystal's force constants, and are no sharp lines. A small v is a vacancy.", "notes": ["HSE06 gave no result. Its run didn't finish."], "structure_in_r²SCAN": {"shape": "One Fe lies on a 6-fold site of Ga, with 6 O at 2.05 to 2.19 Å. One Si lies on a 4-fold site of Ga, with 4 O at 1.63 to 1.66 Å. Those two atoms are 3.35 Å apart.", "point_group": "C1", "atoms_Å": {"Si#1": "0.000 0.000 0.000", "O#2": "-0.866 -1.360 -0.250", "O#3": "0.431 0.002 1.590", "O#4": "-0.906 1.355 -0.264", "O#5": "1.212 0.008 -1.137", "Fe#6": "-2.919 -1.512 -0.626"}, "largest_force_left_eV/Å": 0.005}, "electrons_in_r²SCAN": {"net_spin_μB": 4, "moments_in_the_atoms'_spheres_μB": {"Fe#6": 3.63}, "least_gap_within_one_spin_at_the_k_point_eV": 0.36, "energies_of_other_net_spins_above_it_unrelaxed_eV": {"2 μB": 1.02, "6 μB": 1.54}}, "top_of_the_host's_phonon_bands_in_r²SCAN": "809 cm⁻¹, from the force constants of a perfect cell of 170 sites. Those lack the long-range field of the longest longitudinal optical waves, which may lie higher, or in a gap. Without that field a gap among the optical bands can also close, and a mode in it then isn't listed.", "local_modes": [{"r²SCAN_wavenumber_cm⁻¹": 919, "degeneracy": 1, "lies": "14% above the host's phonon bands", "motion": "It mainly stretches O#2–Si#1.", "shares_of_its_kinetic_energy": {"O#2": 0.52, "Si#1": 0.39, "O#4": 0.05}, "moves_for_a_longest_of_1": {"Si#1": "0.19 0.62 0.08", "O#2": "-0.43 -0.89 -0.13", "O#3": "-0.02 -0.03 -0.04", "O#4": "0.12 -0.29 0.04"}, "changes_of_bonds_with_those_moves": {"Si#1–O#2": 1.63, "Si#1–O#3": -0.18, "Si#1–O#4": -0.7}, "isotopes_in_r²SCAN": [{"change": "³⁰Si in place of ²⁸Si at Si#1", "wavenumber_cm⁻¹": 907, "shift_cm⁻¹": -11.8}, {"change": "¹⁸O in place of ¹⁶O at O#2", "wavenumber_cm⁻¹": 896, "shift_cm⁻¹": -22.8}], "by_method_cm⁻¹": {"r²SCAN": 919, "PBEsol": 888, "RPBE": 899}, "methods'_range_as_%_of_their_mean": 3.4}, {"r²SCAN_wavenumber_cm⁻¹": 890, "degeneracy": 1, "lies": "10% above the host's phonon bands", "motion": "It mainly stretches O#3–Si#1.", "shares_of_its_kinetic_energy": {"O#3": 0.42, "Si#1": 0.36, "O#5": 0.08}, "moves_for_a_longest_of_1": {"Si#1": "-0.03 0.08 -0.69", "O#3": "0.23 0.01 0.97", "O#4": "0.09 -0.15 0.04", "O#5": "-0.32 -0.01 0.30"}, "changes_of_bonds_with_those_moves": {"Si#1–O#3": 1.68, "Si#1–O#4": -0.38, "Si#1–O#5": -0.89}, "isotopes_in_r²SCAN": [{"change": "³⁰Si in place of ²⁸Si at Si#1", "wavenumber_cm⁻¹": 879, "shift_cm⁻¹": -10.5}, {"change": "¹⁸O in place of ¹⁶O at O#3", "wavenumber_cm⁻¹": 873, "shift_cm⁻¹": -17.1}], "by_method_cm⁻¹": {"r²SCAN": 890, "PBEsol": 864, "RPBE": 880}, "methods'_range_as_%_of_their_mean": 3.0}, {"r²SCAN_wavenumber_cm⁻¹": 861, "degeneracy": 1, "lies": "6% above the host's phonon bands", "motion": "It mainly stretches O#4–Si#1.", "shares_of_its_kinetic_energy": {"O#4": 0.48, "Si#1": 0.29, "O#2": 0.09, "O#5": 0.04}, "moves_for_a_longest_of_1": {"Si#1": "0.52 -0.26 -0.01", "O#2": "-0.21 -0.38 -0.06", "O#3": "-0.01 0.02 0.08", "O#4": "-0.47 0.87 -0.13", "O#5": "-0.23 0.01 0.16"}, "changes_of_bonds_with_those_moves": {"Si#1–O#2": 0.49, "Si#1–O#4": 1.5, "Si#1–O#5": -0.67}, "isotopes_in_r²SCAN": [{"change": "³⁰Si in place of ²⁸Si at Si#1", "wavenumber_cm⁻¹": 853, "shift_cm⁻¹": -7.9}, {"change": "¹⁸O in place of ¹⁶O at O#4", "wavenumber_cm⁻¹": 842, "shift_cm⁻¹": -18.1}], "by_method_cm⁻¹": {"r²SCAN": 861, "PBEsol": 836, "RPBE": 848}, "methods'_range_as_%_of_their_mean": 2.9}, {"r²SCAN_wavenumber_cm⁻¹": 828, "degeneracy": 1, "lies": "2% above the host's phonon bands, but so near them that the longest longitudinal optical waves, which the cell lacks, may reach it", "motion": "It's mostly a motion of other atoms, with under a tenth of its kinetic energy on Si#1.", "shares_of_its_kinetic_energy": {"O#5": 0.44, "O#3": 0.19, "O#4": 0.1, "Si#1": 0.07, "O#2": 0.06}, "moves_for_a_longest_of_1": {"Si#1": "-0.29 -0.06 0.07", "O#2": "-0.12 -0.36 -0.03", "O#3": "0.17 0.01 0.65", "O#4": "-0.15 0.46 -0.04", "O#5": "0.81 0.02 -0.59"}, "changes_of_bonds_with_those_moves": {"Si#1–O#2": 0.17, "Si#1–O#3": 0.68, "Si#1–O#4": 0.37, "Si#1–O#5": 1.25}, "isotopes_in_r²SCAN": [{"change": "³⁰Si in place of ²⁸Si at Si#1", "wavenumber_cm⁻¹": 825, "shift_cm⁻¹": -2.3}, {"change": "¹⁸O in place of ¹⁶O at O#5", "no_value": "It then mixes with other modes, or no longer counts as local."}]}], "light_atoms_in_r²SCAN": [{"atom": "Si#1", "neighbours_Å": {"O#2": 1.632, "O#3": 1.647, "O#4": 1.651, "O#5": 1.662}, "principal_axes": [{"axis": "0.13 0.99 0.06", "force_constant_eV/Å²": 46.2, "own_wavenumber_cm⁻¹": 670, "quartiles_cm⁻¹": [370, 550, 920]}, {"axis": "0.07 0.05 -1.00", "force_constant_eV/Å²": 41.7, "own_wavenumber_cm⁻¹": 637, "quartiles_cm⁻¹": [340, 510, 890]}, {"axis": "0.99 -0.14 0.06", "force_constant_eV/Å²": 36.9, "own_wavenumber_cm⁻¹": 599, "quartiles_cm⁻¹": [270, 460, 860]}]}], "bonds_by_method_Å": {"mean from Si#1 to O#2, O#3, O#4 and O#5": {"r²SCAN": 1.648, "PBEsol": 1.658, "RPBE": 1.654}}, "host_crystal": {"primitive_cell_Å": ["0.0000 3.0398 0.0000", "-1.3888 0.0000 5.6410", "6.1283 -1.5199 0.0022"], "supercell_matrices": {"80 sites": [[-1, 1, -1], [2, 0, -1], [-3, -1, -1]]}}, "run_times": ["r²SCAN relaxation, force constants and local modes, in VASP, in the small cell (80 atoms): 6,670 s on 16 vCPUs (AMD EPYC).", "another method's or cell's relaxation and displacements, in VASP, with no result as it passed its time limit: 43,204 s on 32 vCPUs (AMD EPYC).", "another method's or cell's relaxation and displacements, in VASP, with no result as it passed its time limit: 43,204 s on 60 vCPUs (AMD EPYC).", "PBEsol relaxation and displacements, in VASP, in the small cell, begun again by direct minimisation as density mixing had failed (80 atoms): 6,632 s on 16 vCPUs (Intel Xeon).", "RPBE relaxation and displacements, in VASP, in the small cell, begun again by direct minimisation as density mixing had failed (80 atoms): 2,950 s on 16 vCPUs (AMD EPYC).", "r²SCAN single point at another spin, in VASP, in the small cell, 2 runs (80 atoms): 266 to 284 s each on 16 vCPUs (AMD EPYC)."]}